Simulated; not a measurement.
{"formula": "HfO2", "space_group": "Pca2_1", "property": "point defect", "of": {"defect": "Br on O's site", "site": ["O", "4a", 0.133, 0.43, 0.3602]}, "method": {"name": "HSE06 supercell at one k-point, with the atoms relaxed from where r²SCAN left them after a search in PBEsol, and corrected for its size, with r²SCAN's changes of energy in a larger supercell of 192 atoms", "program": "VASP 6.6.1, with our DFT code for the band gap and the permittivities, and pydefect 0.10.1 for the correction", "known_error": "This sort of defect wasn't checked systematically, but donors' levels deeper than 0.1 eV were 0.3 eV from measured ones on average, and anion vacancies' 0.5 eV; those tests had no larger supercell and no relaxation in the hybrid. This method failed a later check on impurities of many sorts, though it would have passed without the cases in Ge. It missed 11 of 52 measured levels, and we allowed at most a fifth. With each missed one put at a band edge, it was off by 17% of the gap on average, and a guess of mid-gap by 24%. That leaves out 54 more, which it hadn't settled or hadn't been run for. Of the 33 in hosts other than Ge it missed 2, and was off by 9%, against that guess's 24%."}, "notes": ["Only the nearest neighbours are listed, so longer bonds may be left out. An element's sites are numbered in the order in which the structure lists them.", "The remaining notes are on the crystal's structure and ground state.", "The gap in r²SCAN is typically 20 to 30% too narrow, by our tests."], "caution": "Some of these results are doubtful; see the notes after them.", "values": {"host_band_gap_eV": 6.08, "stable_charges": null, "transition_levels": [{"charges": "+1/-1", "above_valence_band_eV": null, "below_conduction_band_eV": null}]}, "structure": {"cell": {"a": 5.247, "b": 5.031, "c": 5.06}, "sites": [["Hf", "4a", 0.0325, 0.233, 0], ["O", "4a", 0.133, 0.43, 0.3602], ["O", "4a", 0.2321, 0.9611, 0.7499]], "relaxed_in": "r²SCAN", "starting_structure": "a calculated one from the Materials Project"}, "ground_state": {"method": "r²SCAN", "program": "our DFT code", "energy_above_hull_meV_per_atom": 20, "magnetic_order": "none"}, "notes_on_the_results": {"notes": ["Charges from +1 to −3 were calculated, in a supercell of 96 atoms whose images lie 10.5 Å apart. There, at one mean-value k-point, away from Γ, VASP relaxed 58 defect structures with PBEsol, and then, with r²SCAN, the best at each charge that the defect held. A relaxation stops, often at its first step in the second functional, once it is predicted to gain under 4 meV more in the first or 8 meV in the second, and that gain is counted. One that runs out of steps may have up to 50 meV left. The size correction (after Kumagai and Oba) uses a static permittivity of 19 to 24 by axis. Each of two sites of O had its own search through the charges. The numbers here are for the site O1, on which the defect costs least in r²SCAN, to within 0.05 eV, at a charge of −1.", "VASP then relaxed the perfect cell and six of the defect's structures in HSE06, on the same lattice. The perfect cell's atoms moved by up to 0.01 Å, which gained 0.02 eV, and the defect's structures were given the same moves beforehand. The valence-band top is the perfect cell's highest level, moved by r²SCAN's step from its k-point to the true top, and the gap of 6.1 eV is HSE06's by our DFT code. These values leave out spin–orbit coupling, which narrows the ground state's gap by 0.05 eV.", "The study in r²SCAN has these doubts. At a charge of −1, but for the move of the conduction-band bottom to HSE06's, electrons are bound hardly more deeply than in the perfect crystal, if at all, and may lie on the host. So that charge isn't counted. A charge more negative than −1 would be unusual for this defect, and isn't counted. Its last electrons may be trapped on the host's atoms beside it. Whether a charge more negative than +1 is stable isn't known, since that turns on an energy that this method can't give. The hybrid started only from its structures, so a level beside a charge of −1 and −2 isn't settled here either.", "With r²SCAN, VASP also relaxed the states that are stable or nearly so in a larger supercell, of 192 atoms whose images lie 14.3 Å apart, and corrected them likewise. That changed their energies by +0.02 eV at +1, −0.03 eV at 0, +0.16 eV at −1, +0.10 eV at −2 and +0.29 eV at −3. HSE06 wasn't run in that cell, and its energies at those charges are given the same changes. A still larger cell might move a level by up to as much again, either way.", "As the Fermi level rises through the gap, the defect's charge seems to go from +1 to −1, then −2, then −3. (+1/−1) isn't settled, and came out 5.21 eV above the valence-band top and 0.87 eV below the conduction-band bottom. It takes more than one electron at once, but there the charge 0 lies 0.06 eV higher, so near that a negative U isn't shown. (−1/−2) isn't settled, and came out 5.51 eV above the valence-band top and 0.58 eV below the conduction-band bottom. (−2/−3) isn't settled, and came out 5.64 eV above the valence-band top and 0.44 eV below the conduction-band bottom.", "Counting from the valence-band top, the study from r²SCAN's energies, in the same gap, has (+1/−1) at 5.14 eV; (−1/−2) at 5.43 eV; (−2/−3) at 5.59 eV. Not all of that study's levels are settled.", "At a charge of +1, it has 3 Hf at 2.43 to 2.56 Å and 6 O at 2.59 to 2.92 Å, where O had 3 Hf at 2.03 to 2.14 Å and 6 O at 2.52 to 2.98 Å, and lies 0.3 Å off the site. At a charge of −1, it has 3 Hf at 2.47 to 2.58 Å and 7 O at 2.65 to 3.00 Å, where O had 3 Hf at 2.03 to 2.14 Å and 7 O at 2.52 to 2.98 Å, and lies 0.3 Å off the site. At a charge of −2, with one unpaired electron and 77% of the atoms' spin on two Hf, it has 3 Hf at 2.49 to 2.59 Å and 7 O at 2.67 to 2.99 Å, where O had 3 Hf at 2.03 to 2.14 Å and 7 O at 2.52 to 2.98 Å, and lies 0.3 Å off the site. At a charge of −3, it has 3 Hf at 2.48 to 2.62 Å and 7 O at 2.65 to 2.98 Å, where O had 3 Hf at 2.03 to 2.14 Å and 7 O at 2.52 to 2.98 Å, and lies 0.3 Å off the site.", "The defect's own relaxation in HSE06 gained 0.01 eV at +1, 0.01 eV at 0, 0.02 eV at −1, 0.06 eV at −2 and 0.03 eV at −3.", "The following capture's numbers are only for information, and aren't settled, since one of its two states isn't counted as stable. At a charge of −1 the defect can capture a hole from the valence-band top, which frees 5.15 eV. The atoms then move, by 5.5 amu^½ Å in mass-weighted distance, and give 1.16 eV to phonons, so the emission peaks at 4.00 eV. Of that relaxation, 0.23 eV is the correction for the cell's size, mostly for the ions' polarisation beyond it. The motion and its forces are only those within the cell. By the forces that set off that motion, the phonons' mean energy is 50 meV, and so the Huang–Rhys factor is 23. That makes the band 0.57 eV wide at half its height in the cold, and 0.66 eV at 300 K. The two states' parabolas cross 3.5 eV up, which is the classical barrier to capture without light. Any error in HSE06's gap passes into these energies. This capture is at the level (0/−1), 5.15 eV above the valence-band top and 0.93 eV below the conduction-band bottom. That isn't among the levels above, since the state at a charge of 0 misses being stable by 0.06 eV where it comes nearest. In that state, with one unpaired electron and 60% of the atoms' spin on two Hf, it has 3 Hf at 2.44 to 2.57 Å and 6 O at 2.62 to 2.91 Å, where O had 3 Hf at 2.03 to 2.14 Å and 6 O at 2.52 to 2.98 Å, and lies 0.3 Å off the site.", "The levels on the other site are only for information, and are from r²SCAN's energies in the first supercell, counted from HSE06's valence-band top. On O2 it costs 0.84 eV more in mid-gap, and has (+1/0) at 4.91 eV; (0/−1) at 4.95 eV; (−1/−3) at 5.28 eV.", "HSE06 often makes so wide a gap too narrow, by a few tenths of an eV or, in the widest, by over 2 eV, so levels may lie further from one edge or both than is given, and one just inside the true gap may be missed.", "This defect has settled charges or levels only in r²SCAN, so no other functional confirms them.", "The remaining notes are on the crystal's structure and ground state.", "The crystal lies 20 meV per atom above another structure of this formula, a measured one (COD 1528988) in space group P2_1/c."]}, "run_times": {"this_property": ["Our DFT code, r²SCAN single point (12 atoms, 96 k-points): 13 s on 4 vCPUs (AMD EPYC).", "Our DFT code, HSE06 single point with band energies (12 atoms, 36 k-points, bands at 10 k-points): 60 s on 16 vCPUs (AMD EPYC).", "Our DFT code, r²SCAN single point with band energies (12 atoms, 128 k-points, bands at 4 k-points): 17 s on 4 vCPUs (AMD EPYC).", "Our DFT code, r²SCAN DFPT Γ-point phonons, permittivity and Born charges with their ground state (12 atoms, 96 k-points, further k-points of its own for the field's response): 32 s on 16 vCPUs (AMD EPYC).", "pydefect, finite-size charge corrections, 83 runs: 2 to 4 s each on 4 vCPUs, summing to 3.1 min.", "Its runs, timed or not, include those on the perfect crystal, and the semilocal search for the defect's structures."]}}